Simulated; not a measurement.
{"formula": "BaCuF4", "space_group": "I4/mcm", "property": "refractive index and optical absorption", "method": {"name": "r²SCAN by independent particles, moved to HSE06's gap, without excitons, local fields, phonons or spin–orbit coupling", "program": "dft", "known_error": "We have no test on magnets, and in our tests on 54 other crystals with direct gaps over 1.2 eV, it missed the refractive index measured below the gap by 3% on average."}, "notes": ["The onsets share the error of HSE06's gap. In our tests on 44 magnetic insulators of 3d metals, HSE06 missed the measured gap, mostly an edge of absorption, by 0.7 eV on average, and was usually too wide.", "The remaining notes are on the crystal's structure and ground state.", "r²SCAN can choose the wrong magnetic order, or give one to a crystal that really has none."], "caution": "Some of these results are doubtful; see the notes after them.", "structure": {"cell": {"a": 5.991, "c": 10.936}, "sites": [["Ba", "4a", 0, 0, 0.25], ["Cu", "4d", 0, 0.5, 0], ["F", "16l", 0.1594, 0.6594, 0.1202]], "relaxed_in": "r²SCAN", "starting_structure": "a calculated one from the Alexandria database"}, "values": {"refractive_index_at_long_wavelengths": 1.48, "electronic_permittivity": 2.2, "refractive_index_at_589_nm": 1.49, "refractive_index_at_589_nm_by_polarisation": {"across c": 1.49, "along c": 1.5}, "birefringence_at_long_wavelengths": 0.015, "birefringence_at_589_nm": 0.016, "abbe_number": 82, "onset_of_direct_absorption_at_1_per_μm_eV": 5.53, "onset_above_band_gap_eV": 0.1, "onset_of_direct_absorption_at_10_per_μm_eV": 5.55, "direct_absorption_at_589_nm_per_μm": 0, "efficiency_of_an_ideal_solar_cell_0.5_μm_thick_by_direct_absorption_percent": 0.0}, "ground_state": {"method": "r²SCAN", "program": "dft", "energy_above_hull_meV_per_atom": 20, "magnetic_order": "antiferromagnetic"}, "notes_on_the_results": {"notes": ["Every transition is moved up by 2.92 eV, which makes the least direct gap 5.53 eV, as in HSE06. The band gap in HSE06 is 5.43 eV, and without phonons nothing is absorbed between the two.", "The transition across r²SCAN's least direct gap is forbidden or nearly so: its Kane energy 2|p|²/m is under 0.01 eV. No transition at that point up to 3.0 eV higher has a mean Kane energy of 1 eV. But absorption is strong just above that gap, so the transition across the least direct gap doesn't describe the edge.", "Up to 13 eV, the mean ε₂, smoothed by 0.1 eV, has peaks of 0.89 at 7.7 eV, 2.0 at 9.0 eV and 2.0 at 12.8 eV.", "The shift exceeds the gap that it corrects, so the strength of the absorption near the edge is uncertain. Where that absorption is strong, the index is uncertain too, even at long wavelengths. In a magnet one shift for all transitions is crude, and those within an ion's own shell, which colour many such crystals, are missing.", "The remaining notes are on the crystal's structure and ground state.", "Another structure of this formula, a measured one (COD 1534092) in space group Cmc2_1, lies 20 meV per atom below the crystal.", "Without a U, the gap in r²SCAN of a compound with moments on an open d shell can be several times too narrow."]}, "run_times": {"this_property": ["HSE06 single point with band energies (24 atoms, 18 k-points, bands at 5 k-points, spin-polarised): 25 s on 16 vCPUs (AMD EPYC).", "r²SCAN single point with independent-particle optics (24 atoms, 100 k-points, 50-point k-mesh for the optics, 214 bands, k·p interpolation between the k-points, spin-polarised): 56 s on 16 vCPUs (AMD EPYC).", "r²SCAN single point with independent-particle optics (24 atoms, 100 k-points, 1 k-point for the optics, 60 empty bands, spin-polarised): 30 s on 16 vCPUs (AMD EPYC).", "Together these used 30 vCPU-minutes."]}}